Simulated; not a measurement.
{"formula": "Mg2Pd5Au2", "space_group": "C2/m", "property": "electric field gradients and quadrupole couplings", "method": {"name": "r²SCAN", "program": "our DFT code", "known_error": "These runs use's own PAW data, which differ from the ground state's."}, "notes": ["The gradients are for atoms at rest. Vzz is the tensor's principal value of largest size. A coupling is the size of eQVzz/h, for the isotope's tabulated quadrupole moment Q (Stone, IAEA, INDC(NDS)-0833, 2021). A site's number counts its element's sites in the structure's order.", "Spin–orbit coupling is left out, which can move the gradients at and beside Au. In our tests it moved some heavy elements' by next to nothing, and Bi's in Bi₂Se₃ by over half."], "caution": "Some of these results are doubtful; see the notes after them.", "values": {"sites": {"Mg": {"Vzz_1e21_V_per_m2": 0.46, "asymmetry": 0.4, "isotope": "25Mg", "quadrupole_coupling_size_MHz": 2.22, "highest_NQR_line_MHz": 0.647}, "Pd1": {"Vzz_1e21_V_per_m2": 3.69, "asymmetry": 0.59, "isotope": "105Pd", "quadrupole_coupling_size_MHz": 58.9, "highest_NQR_line_MHz": 16.7}, "Pd2": {"Vzz_1e21_V_per_m2": 2.66, "asymmetry": 0.87, "isotope": "105Pd", "quadrupole_coupling_size_MHz": 42.4, "highest_NQR_line_MHz": 11.5}, "Pd3": {"Vzz_1e21_V_per_m2": 2.37, "asymmetry": 0.75, "isotope": "105Pd", "quadrupole_coupling_size_MHz": 37.8, "highest_NQR_line_MHz": 10.4}, "Au": {"Vzz_1e21_V_per_m2": 8.32, "asymmetry": 0.24, "Vzz_axis": "along b", "isotope": "197Au", "quadrupole_coupling_size_MHz": 110, "highest_NQR_line_MHz": 55.5}}}, "structure": {"cell": {"a": 12.012, "b": 4, "c": 6.219, "beta": 107.97}, "sites": [["Mg", "4i", 0.1236, 0, 0.6852], ["Pd", "2a", 0, 0, 0], ["Pd", "4i", 0.2215, 0, 0.3301], ["Pd", "4i", 0.3356, 0, 0.0017], ["Au", "4i", 0.4431, 0, 0.6632]], "relaxed_in": "r²SCAN", "starting_structure": "a calculated one from the Alexandria database"}, "ground_state": {"method": "r²SCAN", "program": "our DFT code", "energy_above_hull_meV_per_atom": 41, "magnetic_order": "none"}, "notes_on_the_results": {"notes": ["By Löwdin's projections in our DFT code, Au's d orbitals hold 9.76 electrons, and dxy + dx²−y² − (dxz + dyz)/2 − dz² is −0.02, with z along the axis of Vzz. These counts move charge from anions to cations, so they compare only between sites with like neighbours, and to about 0.03 electron. A positive imbalance makes Vzz more positive, but uneven p orbitals, which aren't counted, often outweigh it.", "The gradient at Pd1, Pd2 and Pd3 is what is left of large parts that cancel. In our repeats of gradients over 0.3 × 10²¹ V/m² that passed our other checks, our DFT code's and VASP's sizes differed by over a quarter at 3 of 36 sites of Pd.", "The gradient at Au is less sure than the known error says. Those of linear gold(I) were 11 to 38% too small, and those of square-planar gold(III) up to 1.9 mm/s off, most of all where the measured one is near zero.", "At Mg, Pd1, Pd2 and Pd3, a coarser mesh of k-points may change the gradient by up to a quarter, or by 0.04 × 10²¹ V/m² where it is small.", "Where the asymmetry is near 1, Vzz's sign and axis say little."]}, "run_times": {"this_property": ["Our DFT code, r²SCAN single point with electric field gradients (9 atoms, 3,087 k-points): 48 s on 16 vCPUs (Intel Xeon).", "Our DFT code, r²SCAN single point with electric field gradients on a coarser k-mesh as a check (9 atoms, 1,470 k-points): 64 s on 4 vCPUs (Intel Xeon).", "Our DFT code, r²SCAN single point (9 atoms, 672 k-points): 11 s on 16 vCPUs (AMD EPYC).", "Together these used 20 vCPU-minutes."]}}